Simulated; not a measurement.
{"formula": "Ni13Rh2", "space_group": "P-1", "property": "orbital make-up of the electronic states", "method": {"name": "r²SCAN, with Löwdin's projections of the states", "program": "our DFT code", "known_error": "In our tests on 61 crystals, our DFT code and VASP agreed within 0.05 eV on a centre and 1 point on a share nine times in ten, but another choice of orbitals often changes a share by 10 to 60% of itself, and typically moves a centre by 0.1 eV, or by 0.3 for an early metal's d and 0.7 for a metal's p."}, "notes": ["Our DFT code projects the states on free atoms' orbitals, made orthogonal by Löwdin's method, and our own script averages over energy, so counts and shares are approximate.", "A shell's centre is the mean energy of the middle 80% of its filled states, over all its element's atoms, and its marks are the means around their 10% and 90% points. Its count includes its share of the bonds, so a formally empty shell has one too.", "Energies are from the Fermi level, and states are counted down to −12 eV. A shell may have gaps between its marks, so its centre is a mean and needn't be a level. Weight in a distant band can pull a mark far out, and the centre too.", "Densities of states are of both spins, and are converged to about 5%, except beside narrow peaks and in dips. Those at the Fermi level are averaged over about 0.1 eV, so beside a steep edge they take in its tail.", "The rest of the states lies in shells that aren't named, such as most elements' outer s, or in no orbital, as between the atoms. Most metals' empty p shells aren't projected on, so their neighbours' counts and shares take in part of that weight.", "The remaining notes are on the crystal's structure and ground state.", "r²SCAN can give a metal moments that are too large, or that the real one lacks, and can choose the wrong order."], "caution": "The crystal's structure or ground state is in some doubt; see the notes after the results.", "structure": {"cell": {"a": 4.33, "b": 6.132, "c": 6.624, "alpha": 108.18, "beta": 96.28, "gamma": 89.92}, "sites": [["Ni", "1a", 0, 0, 0], ["Ni", "2i", 0.136, 0.2722, 0.8081], ["Ni", "2i", 0.2018, 0.405, 0.1969], ["Ni", "2i", 0.2727, 0.5352, 0.6033], ["Ni", "2i", 0.3339, 0.6674, 0.9981], ["Ni", "2i", 0.4007, 0.7958, 0.3941], ["Ni", "2i", 0.4679, 0.9355, 0.805], ["Rh", "2i", 0.0687, 0.1383, 0.3986]], "relaxed_in": "r²SCAN", "starting_structure": "a calculated one from the Alexandria database"}, "values": {"filled_shells": {"Ni 3d": {"electrons_per_atom": 8.8, "centre_eV": -2.35, "lower_mark_eV": -4.4, "upper_mark_eV": -0.8}, "Rh 4d": {"electrons_per_atom": 8.4, "centre_eV": -3.27, "lower_mark_eV": -5.4, "upper_mark_eV": -0.7}}, "states_at_the_fermi_level_per_eV_per_atom": 1.01, "mean_states_per_eV_per_atom_in_ranges_from_the_fermi_level": {"−1.5 to 0 eV": 1.7, "−0.3 to 0 eV": 1.01, "0 to 0.3 eV": 1.24, "0 to 1.5 eV": 0.72}, "shares_at_the_fermi_level_percent": {"Ni 3d": 83, "Rh 4d": 9, "the rest": 8}, "states_at_the_fermi_level_per_eV_per_atom_of_its_element": {"Ni 3d": 0.97, "Rh 4d": 0.66}}, "ground_state": {"method": "r²SCAN", "program": "our DFT code", "energy_above_hull_meV_per_atom": 7, "magnetic_order": "ferromagnetic"}, "notes_on_the_results": {"notes": ["Within 1.5 eV of the Fermi level the density of states, per eV and atom and averaged over about 0.1 eV, is highest (2.64) at −1.30 eV. Within 1.5 eV of the Fermi level it is lowest (0.29) at the upper end of that range.", "The remaining notes are on the crystal's structure and ground state.", "The ground state leaves out spin–orbit coupling, which is strong on Rh, and can change or remove the moments, and with them the order and any gap."]}, "run_times": {"this_property": ["Our DFT code, r²SCAN single point with density of states (15 atoms, 288 k-points, 1,815-point k-mesh for the density of states, spin-polarised): 5.6 min on 16 vCPUs (AMD EPYC)."]}}